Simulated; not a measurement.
{"formula": "ScWN3", "space_group": "R3c", "property": "surface energy and band edges", "of": {"face": "(0 1 -1 2)", "terminations": ["N, with Sc at 0.40 Å beneath it as cut", "N, with W at 0.23 Å beneath it as cut"]}, "method": {"name": "r²SCAN on a slab", "program": "dft"}, "notes": ["The cut breaks 6.7 Sc–N (2.19 Å) and 6.7 W–N (1.87 Å) bonds per nm², for the two new faces together.", "The slab's two sides differ, so its energy and stress are their means, and any pair of numbers is in the order of the terminations.", "The slab is bare and stoichiometric. A learned potential (PET-OMat) chose its cut.", "The values leave out spin–orbit coupling.", "The remaining notes are on the crystal's structure and ground state.", "The gap in r²SCAN is typically 20 to 30% too narrow, by our tests.", "With spin–orbit coupling a gap in r²SCAN is usually too narrow, so it needn't be nearer the real one than the gap without."], "caution": "Some of these results are doubtful; see the notes after them.", "structure": {"cell": {"a": 5.318, "c": 14.16}, "sites": [["Sc", "6a", 0, 0, 0], ["W", "6a", 0, 0, 0.2207], ["N", "18b", 0.0545, 0.3402, 0.2782]], "relaxed_in": "r²SCAN", "starting_structure": "a calculated one from the Alexandria database", "slab": {"atoms": 50, "thickness_A": 19.3, "surface_cell": {"a": 5.32, "b": 5.63, "gamma": 90.0}}}, "values": {"mean_surface_energy_J_per_m2": null, "ionisation_energy_eV": null, "electron_affinity_eV": null}, "ground_state": {"method": "r²SCAN", "program": "dft", "energy_above_hull_meV_per_atom": 49, "magnetic_order": "none"}, "notes_on_the_results": {"notes": ["As cut, the slab has an electric field inside, from a polar cut or from charge that passes between its sides, and it wasn't relaxed. Another termination of this face needn't have one. Such a field tilts a slab's levels, and makes its energy depend on its thickness. So its figures are unreliable, and none is given as a value."], "on_the_method": {"known_error": "None applies, since it gives no value."}}, "run_times": {"this_property": ["The learned potential PET-OMat, first guess at the structure, which DFT may not use (10 atoms): 11 s on 4 vCPUs (Intel Xeon).", "The learned potential PET-OMat, screening and relaxations of candidate slabs, 5 runs (at most 128 atoms): from 1.8 min (1 face) to 7.1 min (13 faces) on 16 vCPUs, summing to 16 min.", "r²SCAN relaxation in a fixed cell (40 atoms, 9 k-points, cell with vacuum, 8 steps): 58 s on 4 vCPUs (Intel Xeon 6975P-C).", "r²SCAN relaxation in a fixed cell (60 atoms, 9 k-points, cell with vacuum, 9 steps): 38 s on 16 vCPUs (AMD EPYC).", "r²SCAN single point, 8 runs: from 10 s (10 atoms, 96 k-points) to 41 s (40 atoms, 12 k-points, cell with vacuum) on 4 vCPUs, summing to 2.5 min.", "r²SCAN single point, 16 runs: from 11 s (50 atoms, 16 k-points, cell with vacuum) to 6.0 min (100 atoms, 49 k-points, cell with vacuum) on 16 vCPUs (AMD EPYC), summing to 23 min.", "r²SCAN single point with band energies (60 atoms, 12 k-points, bands at 29 k-points, cell with vacuum): 55 s on 16 vCPUs (AMD EPYC).", "r²SCAN single point with band energies, 2 runs (10 atoms, bands at 1 k-point): 6 s (108 k-points) and 6 s (4×4×4 k-mesh) on 4 vCPUs (AMD EPYC).", "HSE06 single point with band energies (10 atoms, 108 k-points, bands at 4 k-points): 30 s on 16 vCPUs (AMD EPYC).", "HSE06 single point (40 atoms, 6 k-points, cell with vacuum): 63 s on 16 vCPUs (AMD EPYC).", "Together these used 12 vCPU-hours.", "These runs were for 6 cuts of its faces together."]}}